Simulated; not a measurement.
{"formula": "TbDyCu2O2Se2", "space_group": "P4mm", "property": "electric field gradients and quadrupole couplings", "method": {"name": "r²SCAN", "program": "our DFT code", "known_error": "In our tests on 74 crystals, 83 quadrupole couplings of various elements lay typically 10% from the measured ones, and within 25% four times in five, though small ones can be far off."}, "notes": ["The gradients are for atoms at rest. Vzz is the tensor's principal value of largest size. A coupling is the size of eQVzz/h, for the isotope's tabulated quadrupole moment Q (Stone, IAEA, INDC(NDS)-0833, 2021). A site's number counts its element's sites in the structure's order.", "Any hyperfine field from the 4f moments of Tb and Dy is left out.", "The remaining notes are on the crystal's structure and ground state.", "Tb and Dy are calculated as trivalent, with their 4f electrons held in the core, so those moments and levels are left out. Their PAW files are pslibrary's, regenerated with an added f projector that was set by agreement with VASP.", "Tb's filled 4f level can really lie above the anions' bands, and narrow the gap greatly.", "r²SCAN puts Cu's and Ag's filled d levels too high, so such a compound's gap is typically 0.6 to 1.1 eV too narrow, and can close."], "values": {"sites": {"Tb": {"Vzz_1e21_V_per_m2": null}, "Dy": {"Vzz_1e21_V_per_m2": null}, "Cu": {"Vzz_1e21_V_per_m2": -0.57, "asymmetry": 0.32, "Vzz_axis": "along c", "isotope": "63Cu", "quadrupole_coupling_size_MHz": 3.01, "highest_NQR_line_MHz": 1.53}, "O": {"Vzz_1e21_V_per_m2": 0.88, "asymmetry": 0.15, "isotope": "17O", "quadrupole_coupling_size_MHz": 0.547, "highest_NQR_line_MHz": 0.163}, "Se1": {"Vzz_1e21_V_per_m2": 2.41, "asymmetry": 0.0}, "Se2": {"Vzz_1e21_V_per_m2": 2.66, "asymmetry": 0.0}}}, "structure": {"cell": {"a": 3.87, "c": 8.729}, "sites": [["Tb", "1a", 0, 0, 0], ["Dy", "1b", 0.5, 0.5, 0.2581], ["Cu", "2c", 0.5, 0, 0.6292], ["O", "2c", 0.5, 0, 0.1307], ["Se", "1a", 0, 0, 0.4479], ["Se", "1b", 0.5, 0.5, 0.8112]], "relaxed_in": "r²SCAN", "starting_structure": "a calculated one from the Open Quantum Materials Database"}, "ground_state": {"method": "r²SCAN", "program": "our DFT code", "energy_above_hull_meV_per_atom": 8, "magnetic_order_without_4f_moments": "none"}, "notes_on_the_results": {"notes": ["In 10²¹ V/m², Vzz comes out as +13.9 (asymmetry 0.00) at Tb and +15.9 (asymmetry 0.00) at Dy. That isn't given as a value, since the 4f electrons are frozen as a round shell, which leaves out their own gradient.", "By Löwdin's projections, Cu's d orbitals hold 9.85 electrons, and dxy + dx²−y² − (dxz + dyz)/2 − dz² is 0.00, with z along the axis of Vzz. These counts move charge from anions to cations, so they compare only between sites with like neighbours, and to about 0.03 electron. A positive imbalance makes Vzz more positive, but uneven p orbitals, which aren't counted, often outweigh it."]}, "run_times": {"this_property": ["Our DFT code, r²SCAN single point with electric field gradients (8 atoms, 294 k-points): 22 s on 4 vCPUs (Intel Xeon).", "Our DFT code, r²SCAN single point (8 atoms, 294 k-points): 30 s on 4 vCPUs (Intel Xeon).", "Together these used 3.5 vCPU-minutes."]}}